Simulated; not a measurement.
{"formula": "Ca3BN3", "space_group": "P4/mmm", "property": "surface energy and band edges", "of": {"face": "(1 0 0)", "termination": "half a plane of Ca2N, with CaBN2 at 1.77 Å beneath it as cut"}, "method": {"name": "r²SCAN on a slab, with HSE06 for the band edges that are marked so", "program": "dft", "known_error": "In our tests on ten faces, ionisation energies were on average 0.4 eV off in HSE06 and 0.8 in r²SCAN, and up to 1.1 and 1.7 too low (MgO), and seven faces' affinities 0.3 and 0.4 eV off on average, and up to 0.9 and 1.2; the surface energy is untested."}, "notes": ["The band edges are the crystal's own, and leave out the face's states in the gap.", "The cut leaves half of one plane on each side, and a face that ends in a whole plane can have very different values.", "The cut breaks 20.9 Ca–N (2.51 to 2.55 Å) bonds per nm², for the two new faces together.", "The slab is bare and stoichiometric. A learned potential (PET-OMat) chose its cut and starting positions, from which r²SCAN relaxed it, with its middle held. A reconstruction may have been missed."], "caution": "Some of these results are doubtful; see the notes after them.", "structure": {"cell": {"a": 3.548, "c": 8.108}, "sites": [["Ca", "1a", 0, 0, 0], ["Ca", "2h", 0.5, 0.5, 0.2771], ["B", "1b", 0, 0, 0.5], ["N", "1c", 0.5, 0.5, 0], ["N", "2g", 0, 0, 0.334]], "relaxed_in": "r²SCAN", "starting_structure": "a measured one from the Crystallography Open Database", "slab": {"atoms": 84, "thickness_A": 21.3, "surface_cell": {"a": 7.1, "b": 8.85, "gamma": 66.4}}}, "values": {"surface_energy_J_per_m2": 1.0, "ionisation_energy_eV": 1.73, "electron_affinity_eV": 0.84, "ionisation_energy_hse06_eV": 1.98, "electron_affinity_hse06_eV": 0.65, "gap_at_face_eV": 0.38, "empty_surface_states_below_conduction_bottom_eV": 0.51, "tensile_surface_stress_averaged_over_directions_N_per_m": 0.3, "outer_atoms_move_out_from_slab_middle_A": {"Ca": -0.19, "N": -0.28}}, "ground_state": {"method": "r²SCAN", "program": "dft", "energy_above_hull_meV_per_atom": 0, "magnetic_order": "none"}, "notes_on_the_results": {"notes": ["The ionisation energy lies outside the usual range, so it may be wrong.", "The lowest of the face's empty states lies only 1.35 eV under the vacuum level, and so may reach well outside the face.", "The remaining notes are on the crystal's structure and ground state.", "At its size, the gap in r²SCAN is typically 20 to 40% too narrow, by our tests, and can be under half the real one."]}, "run_times": {"this_property": ["The learned potential PET-OMat, first guess at the structure, which DFT may not use (7 atoms): 8 s on 4 vCPUs (Intel Xeon).", "The learned potential PET-OMat, screening and relaxations of candidate slabs, 3 runs (at most 128 atoms): from 75 s (1 face) to 7.4 min (13 faces) on 16 vCPUs (AMD EPYC), summing to 11 min.", "r²SCAN relaxation in a fixed cell (35 atoms, 15 k-points, cell with vacuum, 5 steps): 44 s on 4 vCPUs (Intel Xeon Platinum 8488C).", "r²SCAN relaxation in a fixed cell, 5 runs (cell with vacuum): from 17 s (49 atoms, 15 k-points, 2 steps) to 2.0 min (154 atoms, 6 k-points, 5 steps) on 16 vCPUs (AMD EPYC), summing to 5.2 min.", "r²SCAN single point, 5 runs: from 11 s (7 atoms, 336 k-points) to 53 s (35 atoms, 24 k-points, cell with vacuum) on 4 vCPUs, summing to 2.2 min.", "r²SCAN single point, 11 runs: from 17 s (56 atoms, 9 k-points, cell with vacuum) to 2.3 min (154 atoms, 8 k-points, cell with vacuum) on 16 vCPUs (AMD EPYC), summing to 10 min.", "r²SCAN single point with band energies, 3 runs (cell with vacuum): from 54 s (49 atoms, 24 k-points, bands at 22 k-points) to 3.8 min (154 atoms, 8 k-points, bands at 14 k-points) on 16 vCPUs (AMD EPYC), summing to 5.9 min.", "r²SCAN single point with band energies, 2 runs (7 atoms, bands at 1 k-point): 5 s (144 k-points) and 7 s (216 k-points) on 4 vCPUs (AMD EPYC).", "HSE06 single point (7 atoms, 144 k-points): 8 s on 16 vCPUs (Intel Xeon).", "HSE06 single point, 2 runs (cell with vacuum): 6.0 min (35 atoms, 8 k-points) and 40 min (56 atoms, 9 k-points) on 16 vCPUs (AMD EPYC).", "HSE06 single point (98 atoms, 3 k-points, cell with vacuum): 55 min on 32 vCPUs (AMD EPYC).", "Together these used 50 vCPU-hours.", "These runs were for 4 cuts of its faces together."]}}